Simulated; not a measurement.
{"material": "amorphous In₆₅Si₂₃Ga₁₂ oxide", "family": "amorphous oxide semiconductors", "design": {"base": "In", "second": "Ga", "second_percent": 12, "third": "Si", "third_percent": 23, "fourth": null, "fourth_percent": 0}, "nominal_atomic_percent": {"Ga": 4.59, "In": 24.86, "O": 61.76, "Si": 8.8}, "method": "One cell of this glass, which learned potentials quenched from the melt and DFT then relaxed. One cell's values scatter about the glass's. Springs kept the hot anions from pairing. So fast a quench leaves more disorder than a real glass has, and the composition may really crystallise or unmix. VASP then calculated the cells in r²SCAN+rVV10 at one k-point, without spin. A cell counts as relaxed if no force is over 0.15 eV/Å. A learned potential proposes how the ions follow a strain or a field, and directions in which it slides are pinned. That can leave one cell's modulus a fifth too high. The moduli are Voigt's averages, an upper bound. Neighbours are counted within 1.32 times the cation's usual distance to its three nearest anions, and their means are over the cations. The mean bond length averages each kind of bond's median. The formation energy is from the elements' crystals and molecules, whose runs had their own cutoff and k-meshes, with no correction. The electrons' responses are plain r²SCAN's. ε∞ is from our DFT code, by perturbation theory on a 3×3×3 mesh, with the cells as VASP had relaxed them. The ions' part of κ is VASP's, with Born charges from a finite field at one k-point. The spectrum is VASP's, of independent electrons on a 3×3×3 mesh, with the empty bands raised by HSE06's shift. Tauc's line is fitted where α is 30,000 to 200,000 per cm, and no gap is given where it ends well below the cells' lowest transitions. The index is at 633 nm, from our DFT code's ε∞, with that spectrum's dispersion.", "check_against_measurements": {"summary": "Against measurements on dense films and bulk glasses of oxides and oxynitrides, this method's mean error, and its root-mean-square error in a change, were: density 1% low and 5% (45 cases); Young's modulus 18% low and 21% (29 cases); index 1% high and 3% (34 cases); dielectric constant κ 3% low and 37% (76 cases); Tauc gap 13% low and 23% (31 cases, and 1 with no value). Over amorphous materials of all sorts, they were 1% high and 2% for 50 bond lengths, and 1% high and 13% for 53 coordination numbers. No formation energy or thermal conductivity was compared. Those cases had ε∞ from VASP's finite field at one k-point, so the index and κ with our DFT code's ε∞ haven't been compared with measurements.", "properties": {"density": {"bar": "met", "least_change_taken_as_resolved": "12%"}, "Young's modulus": {"bar": "missed, with an error in a change of 21% (23% among films), against a bar of 11% and 64% for predicting no change", "least_change_taken_as_resolved": "26%"}, "refractive index": {"bar": "missed, with an error in a change of 4.1% among films, against a bar of 3.5% and 19% for predicting no change", "least_change_taken_as_resolved": "7%"}, "dielectric constant κ": {"bar": "missed, with an error in a change of 37% (45% among films), against a bar of 15% and 90% for predicting no change", "least_change_taken_as_resolved": "57%"}, "mean bond length": {"bar": "missed, with an error in a change of 2.7% among films, against a bar of 2% and 22% for predicting no change", "least_change_taken_as_resolved": "4%"}, "mean coordination number": {"bar": "missed, with an error in a change of 13% (15% among films), against a bar of 10% and 69% for predicting no change", "least_change_taken_as_resolved": "17%"}}}, "atoms_in_the_cell": {"Ga": 4, "In": 26, "O": 63, "Si": 9}, "density_g_per_cm3": 5.852, "youngs_modulus_gpa": 93.621, "mean_coordination": 5.179, "mean_bond_length_angstrom": 2.038, "formation_energy_ev_per_atom": -2.122, "static_dielectric_constant": 13.848, "refractive_index": 1.984, "bulk_modulus_gpa": 98.622, "shear_modulus_gpa": 34.887, "electronic_dielectric_constant": 3.797, "hse06_gap_between_levels_at_gamma_ev": 3.013, "failures": [], "structure_from_the_learned_potential": {"cubic_cell_side_angstrom": 10.908, "positions_angstrom": {"Ga": [[8.733, 9.463, 3.254], [4.755, 8.894, 0.811], [0.93, 1.105, 10.322], [0.804, 6.854, 10.054]], "In": [[10.665, 3.951, 7.54], [10.299, 0.926, 2.15], [5.878, 3.439, 10.632], [2.803, 1.477, 3.914], [9.363, 8.618, 0.376], [8.924, 1.688, 9.802], [7.593, 3.861, 7.097], [10.348, 1.637, 5.209], [2.261, 4.042, 9.505], [10.718, 9.752, 8.122], [6.982, 8.911, 8.465], [9.854, 6.668, 3.888], [0.959, 9.692, 4.742], [3.113, 7.239, 3.639], [6.404, 0.17, 10.724], [2.467, 1.386, 7.595], [6.657, 6.393, 4.867], [0.59, 3.874, 1.602], [1.724, 6.854, 6.876], [7.225, 0.163, 5.323], [9.188, 5.012, 10.502], [6.836, 6.413, 1.493], [5.503, 3.63, 3.421], [3.034, 9.105, 9.346], [4.074, 4.284, 6.281], [4.402, 10.165, 6.184]], "O": [[9.29, 2.748, 6.549], [1.878, 8.998, 2.861], [0.853, 3.489, 5.59], [9.051, 3.59, 9.024], [8.492, 7.511, 2.082], [4.656, 3.201, 1.57], [7.133, 0.63, 8.707], [8.312, 7.37, 5.421], [5.079, 7.081, 0.491], [1.046, 5.409, 8.272], [10.684, 6.882, 6.051], [7.355, 2.976, 2.96], [4.641, 8.479, 2.828], [0.489, 5.362, 3.437], [10.561, 2.185, 0.47], [4.165, 2.845, 4.744], [9.058, 10.286, 1.652], [8.906, 0.266, 4.246], [1.15, 8.186, 8.546], [0.763, 0.713, 3.803], [2.678, 0.339, 5.73], [7.401, 1.96, 0.228], [5.889, 10.178, 1.654], [1.922, 10.873, 9.048], [9.075, 8.366, 7.728], [6.098, 3.068, 8.489], [3.698, 6.08, 7.369], [3.888, 8.629, 7.497], [0.72, 5.001, 10.796], [4.599, 0.788, 7.722], [9.947, 2.738, 3.315], [7.029, 9.179, 3.85], [5.794, 5.704, 3.12], [4.904, 7.413, 5.417], [10.254, 8.672, 3.829], [5.102, 9.477, 9.931], [0.575, 8.32, 0.557], [8.545, 5.039, 4.059], [0.88, 2.424, 8.74], [7.123, 5.099, 10.873], [6.103, 4.628, 5.826], [4.688, 1.514, 10.605], [7.688, 9.307, 10.328], [2.244, 8.176, 5.34], [3.481, 0.89, 2.101], [2.626, 5.362, 4.941], [5.17, 10.82, 4.281], [2.716, 6.979, 10.205], [10.196, 0.087, 9.673], [9.349, 4.5, 1.629], [1.9, 3.329, 3.162], [0.976, 10.862, 1.028], [3.232, 3.275, 7.807], [9.818, 6.91, 10.093], [8.858, 5.57, 7.361], [2.308, 2.465, 0.239], [3.009, 6.115, 1.852], [0.024, 10.761, 6.365], [6.153, 7.13, 7.792], [2.996, 9.339, 0.543], [4.014, 4.789, 10.489], [6.66, 1.843, 6.377], [6.409, 9.772, 6.654]], "Si": [[3.671, 6.178, 0.384], [1.576, 9.381, 1.332], [6.038, 1.528, 7.863], [8.721, 3.804, 2.997], [1.439, 4.386, 4.342], [5.638, 9.698, 3.195], [9.21, 7.042, 6.757], [3.738, 1.969, 0.951], [4.746, 7.284, 7.052]]}}, "structure_relaxed_by_dft": {"cubic_cell_side_angstrom": 10.869, "positions_angstrom": {"Ga": [[8.677, 9.369, 3.192], [4.737, 8.859, 0.796], [0.915, 1.094, 10.324], [0.795, 6.815, 10.007]], "In": [[10.621, 3.943, 7.513], [10.208, 0.912, 2.178], [5.84, 3.438, 10.565], [2.812, 1.444, 3.889], [9.35, 8.643, 0.318], [8.894, 1.684, 9.776], [7.564, 3.865, 7.055], [10.324, 1.637, 5.189], [2.233, 4.008, 9.491], [10.702, 9.736, 8.11], [6.97, 8.899, 8.395], [9.852, 6.655, 3.879], [0.966, 9.669, 4.74], [3.116, 7.2, 3.645], [6.375, 0.17, 10.669], [2.416, 1.357, 7.552], [6.653, 6.399, 4.829], [0.559, 3.854, 1.631], [1.752, 6.822, 6.862], [7.186, 0.216, 5.239], [9.156, 4.992, 10.454], [6.846, 6.403, 1.459], [5.487, 3.618, 3.434], [3.021, 9.067, 9.313], [4.087, 4.229, 6.3], [4.376, 10.086, 6.146]], "O": [[9.248, 2.751, 6.499], [1.879, 8.943, 2.87], [0.882, 3.475, 5.592], [8.998, 3.573, 8.974], [8.474, 7.53, 2.089], [4.662, 3.153, 1.579], [7.107, 0.654, 8.656], [8.306, 7.376, 5.398], [5.069, 7.045, 0.484], [1.042, 5.394, 8.265], [10.678, 6.869, 6.032], [7.347, 2.918, 3.051], [4.612, 8.45, 2.81], [0.52, 5.345, 3.432], [10.486, 2.183, 0.495], [4.144, 2.814, 4.75], [8.967, 10.265, 1.61], [8.896, 0.275, 4.188], [1.154, 8.154, 8.512], [0.769, 0.716, 3.786], [2.648, 0.297, 5.701], [7.355, 1.975, 0.223], [5.882, 10.148, 1.635], [1.886, 10.824, 9.021], [9.062, 8.368, 7.7], [6.038, 3.08, 8.424], [3.713, 6.023, 7.377], [3.909, 8.57, 7.493], [0.683, 4.971, 10.777], [4.56, 0.777, 7.662], [9.95, 2.772, 3.302], [6.977, 9.168, 3.855], [5.81, 5.679, 3.083], [4.886, 7.375, 5.396], [10.233, 8.663, 3.816], [5.075, 9.448, 9.875], [0.571, 8.28, 0.562], [8.53, 5.034, 4.098], [0.833, 2.397, 8.724], [7.091, 5.094, 10.793], [6.084, 4.626, 5.777], [4.656, 1.5, 10.538], [7.634, 9.26, 10.276], [2.27, 8.168, 5.347], [3.47, 0.836, 2.076], [2.652, 5.35, 4.939], [5.115, 10.814, 4.245], [2.709, 6.94, 10.173], [10.126, 0.042, 9.694], [9.256, 4.532, 1.65], [1.922, 3.308, 3.154], [0.939, 10.816, 1.06], [3.188, 3.234, 7.797], [9.763, 6.898, 10.04], [8.851, 5.561, 7.334], [2.287, 2.439, 0.251], [3.004, 6.073, 1.862], [0.035, 10.76, 6.366], [6.184, 7.083, 7.747], [2.976, 9.313, 0.538], [3.998, 4.748, 10.458], [6.62, 1.866, 6.322], [6.403, 9.768, 6.594]], "Si": [[3.663, 6.142, 0.39], [1.568, 9.339, 1.344], [5.993, 1.531, 7.805], [8.682, 3.803, 3.024], [1.475, 4.364, 4.338], [5.595, 9.683, 3.169], [9.199, 7.04, 6.735], [3.729, 1.938, 0.945], [4.757, 7.224, 7.038]]}}, "run_times": ["r²SCAN response to a field in our DFT code, 4 runs (102 atoms): 27 to 31 s each on one H100."]}